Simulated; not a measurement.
{"formula": "Li2DyTmSe4", "space_group": "P2/m", "property": "orbital make-up of the electronic states", "method": {"name": "r²SCAN, with Löwdin's projections of the states", "program": "our DFT code", "known_error": "In our tests on 61 crystals, our DFT code and VASP agreed within 0.05 eV on a centre and 1 point on a share nine times in ten, but another choice of orbitals often changes a share by 10 to 60% of itself, and typically moves a centre by 0.1 eV, or by 0.3 for an early metal's d and 0.7 for a metal's p."}, "notes": ["Our DFT code projects the states on free atoms' orbitals, made orthogonal by Löwdin's method, and our own script averages over energy, so counts and shares are approximate.", "A shell's centre is the mean energy of the middle 80% of its filled states, over all its element's atoms, and its marks are the means around their 10% and 90% points. Its count includes its share of the bonds, so a formally empty shell has one too.", "Energies are from the valence-band top, and states are counted down to −17 eV. A shell may have gaps between its marks, so its centre is a mean and needn't be a level. Weight in a distant band can pull a mark far out, and the centre too.", "The shares of the highest filled and the lowest empty state are means over any states that are degenerate with them. Those within 0.3 eV can differ, since a flatter band nearby can outweigh that state.", "The rest of the states lies in shells that aren't named, such as most elements' outer s, or in no orbital, as between the atoms. Most metals' empty p shells aren't projected on, so their neighbours' counts and shares take in part of that weight.", "The d shells of Dy and Tm are wide enough to take in part of the neighbours' states, so their weight in the filled states can be too high.", "These states are calculated without spin–orbit coupling, which would split Se 4p.", "The remaining notes are on the crystal's structure and ground state.", "Dy and Tm are calculated as trivalent, with their 4f electrons held in the core, so those moments and levels are left out. Their PAW files are pslibrary's, regenerated with an added f projector that was set by agreement with VASP.", "Tm's empty 4f level may really lie below the conduction band, and narrow the gap.", "The gap in r²SCAN is usually too narrow, unless a real 4f level lies inside it."], "structure": {"cell": {"a": 6.882, "b": 4.028, "c": 6.977, "beta": 109.75}, "sites": [["Li", "1a", 0, 0, 0], ["Li", "1f", 0, 0.5, 0.5], ["Dy", "1e", 0.5, 0.5, 0], ["Tm", "1g", 0.5, 0, 0.5], ["Se", "2m", 0.2494, 0, 0.7469], ["Se", "2n", 0.2509, 0.5, 0.2533]], "relaxed_in": "r²SCAN", "starting_structure": "a calculated one from the Alexandria database"}, "values": {"filled_shells": {"Dy 5d": {"electrons_per_atom": 1.9, "centre_eV": null, "lower_mark_eV": null, "upper_mark_eV": -1.2}, "Tm 5d": {"electrons_per_atom": 1.8, "centre_eV": null, "lower_mark_eV": null, "upper_mark_eV": -1.2}, "Se 4p": {"electrons_per_atom": 4.9, "centre_eV": -1.91, "lower_mark_eV": -3.3, "upper_mark_eV": -0.7}}, "shares_within_0.3_eV_of_the_valence_band_top_percent": {"Se 4p": 96, "Dy 5d": 1, "Tm 5d": 1, "the rest": 2}, "shares_within_0.3_eV_of_the_conduction_band_bottom_percent": {"Dy 5d": 44, "Tm 5d": 38, "Se 4p": 9, "the rest": 9}, "shares_of_the_highest_filled_state_percent": {"Se 4p": 98, "the rest": 2}, "shares_of_the_lowest_empty_state_percent": {"Tm 5d": 43, "Dy 5d": 41, "Se 4p": 8, "the rest": 8}}, "ground_state": {"method": "r²SCAN", "program": "our DFT code", "energy_above_hull_meV_per_atom": 1, "magnetic_order_without_4f_moments": "none"}, "notes_on_the_results": {"notes": ["Part of Dy 5d lies far down, among the s bands, which pull its lower mark down to −11.1 eV, and can pull its centre too, which comes out at −3.06 eV, so neither is given as a value.", "Part of Tm 5d lies far down, among the s bands, which pull its lower mark down to −11.6 eV, and can pull its centre too, which comes out at −3.16 eV, so neither is given as a value."]}, "run_times": {"this_property": ["Our DFT code, r²SCAN single point with density of states (8 atoms, 96 k-points, 1,134-point k-mesh for the density of states): 28 s on 16 vCPUs (Intel Xeon)."]}}